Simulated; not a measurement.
{"formula": "Mg2Ga2Se2S3", "space_group": "P-3m1", "property": "shifts of the vibrations at Γ with pressure", "method": {"name": "harmonic modes at Γ, from force constants by displacements in r²SCAN+rVV10, in cells with 2% less and more volume, with the shape and atoms relaxed", "program": "The DFT code, with our own scripts for the modes and their slopes", "known_error": "In our tests on 14 insulators without moments, half of 62 measured slopes, all under 10 cm⁻¹ per GPa, were met within 0.4, and nine in ten within 1.1."}, "notes": ["A Grüneisen parameter is −d ln ν/d ln V, and a slope is that times the frequency over the bulk modulus, both at zero pressure and 0 K.", "Under 50 cm⁻¹ neither a Grüneisen parameter nor a slope counts as a value, since a small error in the forces can change them much.", "In our tests, two codes' Grüneisen parameters differed by up to 0.15 for lines above 170 cm⁻¹, and mostly by up to 0.4 for those from 90 to 150, and none under 90 was compared. For a line near 90 cm⁻¹ that pressure softens fast, they were −5.9 and −4.4.", "Polar modes are taken at their transverse frequencies.", "The remaining notes are on the crystal's structure and ground state.", "The gap in r²SCAN+rVV10 is typically 20 to 30% too narrow, by our tests."], "structure": {"cell": {"a": 3.777, "c": 15.534}, "sites": [["Mg", "2d", "1/3", "2/3", 0.0964], ["Ga", "2d", "1/3", "2/3", 0.6789], ["Se", "2d", "1/3", "2/3", 0.3934], ["S", "1a", 0, 0, 0], ["S", "2d", "1/3", "2/3", 0.8193]], "relaxed_in": "r²SCAN+rVV10", "starting_structure": "a calculated one, made by putting other elements into a structure from the Materials Project or the Crystallography Open Database and relaxing it with the learned potential PET-OMat"}, "values": {"highest_mode_slope_cm-1_per_GPa": 6.0, "highest_mode_gruneisen_parameter": 0.52, "least_gruneisen_parameter_of_modes_from_50_cm-1": -0.8, "modes": [{"frequency_cm-1": 34, "symmetry": "Eg", "allowed_in": "Raman", "gruneisen_parameter": null, "slope_cm-1_per_GPa": null, "kinetic_energy_and_motion": "Se 50%, Ga 47%"}, {"frequency_cm-1": 56, "symmetry": "Eu", "allowed_in": "infrared", "gruneisen_parameter": -0.8, "slope_cm-1_per_GPa": -1.1, "kinetic_energy_and_motion": "S 41%, Mg 26%, Se 17%"}, {"frequency_cm-1": 76, "symmetry": "A1g", "allowed_in": "Raman", "gruneisen_parameter": 3.1, "slope_cm-1_per_GPa": 6.0, "kinetic_energy_and_motion": "Se 51%, Ga 35%"}, {"frequency_cm-1": 99, "symmetry": "Eg", "allowed_in": "Raman", "gruneisen_parameter": 0.6, "slope_cm-1_per_GPa": 1.4, "kinetic_energy_and_motion": "S 62%, Mg 36%"}, {"frequency_cm-1": 158, "symmetry": "Eu", "allowed_in": "infrared", "gruneisen_parameter": 1.6, "slope_cm-1_per_GPa": 6.5, "kinetic_energy_and_motion": "S 98%; stretches Mg–S"}, {"frequency_cm-1": 167, "symmetry": "A2u", "allowed_in": "infrared", "gruneisen_parameter": 0.5, "slope_cm-1_per_GPa": 2.1, "kinetic_energy_and_motion": "Se 40%, S 31%, Mg 29%"}, {"frequency_cm-1": 207, "symmetry": "Eu", "allowed_in": "infrared", "gruneisen_parameter": 0.78, "slope_cm-1_per_GPa": 4.1, "kinetic_energy_and_motion": "Ga 52%, Se 48%; stretches Ga–Se"}, {"frequency_cm-1": 208, "symmetry": "Eg", "allowed_in": "Raman", "gruneisen_parameter": 0.81, "slope_cm-1_per_GPa": 4.2, "kinetic_energy_and_motion": "Ga 52%, Se 48%; stretches Ga–Se"}, {"frequency_cm-1": 226, "symmetry": "A1g", "allowed_in": "Raman", "gruneisen_parameter": 0.55, "slope_cm-1_per_GPa": 3.2, "kinetic_energy_and_motion": "Se 47%, Ga 25%, S 19%"}, {"frequency_cm-1": 249, "symmetry": "A2u", "allowed_in": "infrared", "gruneisen_parameter": 0.5, "slope_cm-1_per_GPa": 3.1, "kinetic_energy_and_motion": "Ga 40%, S 35%, Se 23%"}, {"frequency_cm-1": 264, "symmetry": "Eu", "allowed_in": "infrared", "gruneisen_parameter": 1.12, "slope_cm-1_per_GPa": 7.5, "kinetic_energy_and_motion": "Mg 61%, S 39%; stretches Mg–S"}, {"frequency_cm-1": 265, "symmetry": "Eg", "allowed_in": "Raman", "gruneisen_parameter": 0.97, "slope_cm-1_per_GPa": 6.5, "kinetic_energy_and_motion": "Mg 64%, S 36%; stretches Mg–S"}, {"frequency_cm-1": 329, "symmetry": "A2u", "allowed_in": "infrared", "gruneisen_parameter": 0.46, "slope_cm-1_per_GPa": 3.9, "kinetic_energy_and_motion": "Mg 58%, S 38%; stretches Mg–S"}, {"frequency_cm-1": 332, "symmetry": "A1g", "allowed_in": "Raman", "gruneisen_parameter": 0.53, "slope_cm-1_per_GPa": 4.4, "kinetic_energy_and_motion": "Mg 82%, Ga 17%; stretches Mg–S"}, {"frequency_cm-1": 435, "symmetry": "A2u", "allowed_in": "infrared", "gruneisen_parameter": 0.45, "slope_cm-1_per_GPa": 4.9, "kinetic_energy_and_motion": "S 73%, Ga 26%; stretches Ga–S"}, {"frequency_cm-1": 462, "symmetry": "A1g", "allowed_in": "Raman", "gruneisen_parameter": 0.52, "slope_cm-1_per_GPa": 6.0, "kinetic_energy_and_motion": "S 69%, Ga 23%; stretches Ga–S"}], "bulk_modulus_GPa": 40, "percent_change_of_axes_for_1_percent_of_volume": {"a": 0.21, "c": 0.58}}, "ground_state": {"method": "r²SCAN+rVV10", "program": "dft", "energy_above_hull_meV_per_atom": 2, "magnetic_order": "none"}, "notes_on_the_results": {"notes": ["A separate calculation of its harmonic spectrum, by frozen waves, found no imaginary mode at its own wavevectors."]}, "run_times": {"this_property": ["r²SCAN+rVV10 relaxation in a fixed cell, 7 runs (9 atoms, 225 k-points): from 10 s (4 steps) to 16 s (5 steps) on 16 vCPUs (AMD EPYC), summing to 86 s.", "r²SCAN+rVV10 finite-difference Γ-point phonons with their ground state, 3 runs (9 atoms, 98 k-points): 29 to 45 s each on 16 vCPUs (Intel Xeon), summing to 1.8 min.", "Together these used 51 vCPU-minutes."]}}